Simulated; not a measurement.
{"formula": "TaNbFe2", "space_group": "Fm-3m", "property": "orbital make-up of the electronic states", "method": {"name": "r²SCAN, with Löwdin's projections of the states", "program": "our DFT code", "known_error": "In our tests on 61 crystals, our DFT code and VASP agreed within 0.05 eV on a centre and 1 point on a share nine times in ten, but another choice of orbitals often changes a share by 10 to 60% of itself, and typically moves a centre by 0.1 eV, or by 0.3 for an early metal's d and 0.7 for a metal's p."}, "notes": ["Our DFT code projects the states on free atoms' orbitals, made orthogonal by Löwdin's method, and our own script averages over energy, so counts and shares are approximate.", "A shell's centre is the mean energy of the middle 80% of its filled states, over all its element's atoms, and its marks are the means around their 10% and 90% points. Its count includes its share of the bonds, so a formally empty shell has one too.", "Energies are from the Fermi level, and states are counted down to −12 eV, or −17 for Ta 5d and Nb 4d. A shell may have gaps between its marks, so its centre is a mean and needn't be a level. Weight in a distant band can pull a mark far out, and the centre too.", "Densities of states are of both spins, and are converged to about 5%, except beside narrow peaks and in dips. Those at the Fermi level are averaged over about 0.1 eV, so beside a steep edge they take in its tail.", "The rest of the states lies in shells that aren't named, such as most elements' outer s, or in no orbital, as between the atoms. Most metals' empty p shells aren't projected on, so their neighbours' counts and shares take in part of that weight.", "These states are calculated without spin–orbit coupling, which would split Ta 5d.", "The remaining notes are on the crystal's structure and ground state.", "r²SCAN puts the magnetic metals Cr, Fe and Co too low in energy beside many of their compounds, so one that has been made can seem unstable, most of all where that element is among its competing phases.", "r²SCAN can give a metal moments that are too large, or that the real one lacks, and can choose the wrong order."], "structure": {"cell": {"a": 6.139}, "sites": [["Ta", "4a", 0, 0, 0], ["Nb", "4b", 0.5, 0.5, 0.5], ["Fe", "8c", 0.25, 0.25, 0.25]], "relaxed_in": "r²SCAN", "starting_structure": "a calculated one from the Alexandria database"}, "values": {"filled_shells": {"Ta 5d": {"electrons_per_atom": 4.0, "centre_eV": -2.67, "lower_mark_eV": -4.5, "upper_mark_eV": -0.7}, "Nb 4d": {"electrons_per_atom": 4.3, "centre_eV": -2.71, "lower_mark_eV": -4.7, "upper_mark_eV": -0.7}, "Fe 3d": {"electrons_per_atom": 6.8, "centre_eV": -2.17, "lower_mark_eV": -3.9, "upper_mark_eV": -0.7}}, "states_at_the_fermi_level_per_eV_per_atom": 0.7, "mean_states_per_eV_per_atom_in_ranges_from_the_fermi_level": {"−1.5 to 0 eV": 1.08, "−0.3 to 0 eV": 0.82, "0 to 0.3 eV": 0.75, "0 to 1.5 eV": 0.8}, "shares_at_the_fermi_level_percent": {"Fe 3d": 35, "Nb 4d": 26, "Ta 5d": 24, "the rest": 15}, "states_at_the_fermi_level_per_eV_per_atom_of_its_element": {"Ta 5d": 0.66, "Nb 4d": 0.74, "Fe 3d": 0.49}}, "ground_state": {"method": "r²SCAN", "program": "our DFT code", "energy_above_hull_meV_per_atom": 73, "magnetic_order": "ferromagnetic"}, "notes_on_the_results": {"notes": ["Within 1.5 eV of the Fermi level the density of states, per eV and atom and averaged over about 0.1 eV, is highest (1.48) at −1.05 eV. Within 1.5 eV of the Fermi level it is lowest (0.57) at +0.80 eV."]}, "run_times": {"this_property": ["Our DFT code, r²SCAN single point with density of states (4 atoms, 10×10×10 k-mesh, 19×19×19 k-mesh for the density of states, spin-polarised): 21 s on 4 vCPUs (AMD EPYC)."]}}